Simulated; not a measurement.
{"formula": "RuSe2", "space_group": "Pa-3", "property": "point defect", "of": {"defect": "Se vacancy"}, "method": {"name": "r²SCAN supercell at one k-point, searched from several starting structures in PBEsol, corrected for its size, and set against HSE06's band edges", "program": "VASP 6.6.1, with our DFT code for the band edges and the permittivity, and pydefect 0.10.1 for the correction", "known_error": "Seven anion vacancies' levels were 0.6 eV from measured ones on average; formation energies were 0.5 eV off for Schottky and Frenkel pairs, nearly all in halides, and a like calculation of neutral oxygen vacancies was 0.8 eV off."}, "caution": "Some of these results are doubtful; see the notes after them.", "structure": {"cell": {"a": 5.971}, "sites": [["Ru", "4a", 0, 0, 0], ["Se", "8c", 0.3803, 0.3803, 0.3803]], "relaxed_in": "r²SCAN", "starting_structure": "a measured one from the Crystallography Open Database"}, "values": {"host_band_gap_eV": 1.26, "stable_charges": null, "transition_levels": [{"charges": "+2/+1", "above_valence_band_eV": null, "below_conduction_band_eV": null}, {"charges": "+1/0", "above_valence_band_eV": 0.76, "below_conduction_band_eV": 0.5}], "formation_energy_with_fermi_level_at_valence_band_top_eV": {"+2": null, "+1": 2.07, "0": 2.83, "-1": 4.66}, "formation_energy_with_fermi_level_in_mid_gap_eV": null, "growth_for_these_energies": {"favours_the_defect": "most", "chemical_potentials_from_elements_at_0_K_eV": {"Se": -0.79}, "in_equilibrium_with": ["elemental Ru"]}, "opposite_growth": {"chemical_potentials_from_elements_at_0_K_eV": {"Se": 0.0}, "in_equilibrium_with": ["elemental Se"], "adds_to_formation_energy_eV": 0.79}, "unpaired_electrons": {"+2": 0, "+1": 1, "0": 0}}, "ground_state": {"method": "r²SCAN", "program": "our DFT code", "energy_above_hull_meV_per_atom": 0, "magnetic_order": "none"}, "notes_on_the_results": {"notes": ["Charges from +2 to −2 were calculated, in a supercell of 48 atoms whose images lie 10.3 Å apart. There, at one mean-value k-point, away from Γ, VASP relaxed 14 defect structures with PBEsol, and then, with r²SCAN, the best at each charge that the defect held. A relaxation stops, often at its first step in the second functional, once it is predicted to gain under 4 meV more in the first or 8 meV in the second, and that gain is counted. One that runs out of steps may have up to 50 meV left. The size correction (after Kumagai and Oba) uses a static permittivity of 21.", "Aligned by the mean electrostatic potential, HSE06's valence-band top lies 0.56 eV below r²SCAN's, and its conduction-band bottom 0.21 eV above r²SCAN's, whose gap is 0.49 eV with the supercell's settings. Unless it is said below, a deep level stays put while those edges move, so its depth changes by that edge's shift.", "At a charge of 0, its nearest Se (at first 2.48 Å away) moves about 0.4 Å inwards, and its 3 nearest Ru (at first 2.49 Å away) move about 0.05 Å outwards. At a charge of +1, with one unpaired electron and 86% of the atoms' spin on three Ru and one Se, its nearest Se (at first 2.48 Å away) moves about 0.1 Å inwards, and its 3 nearest Ru (at first 2.49 Å away) move about 0.1 Å outwards. At a charge of +2, its nearest Se (at first 2.48 Å away) moves about 0.05 Å outwards, and its 3 nearest Ru (at first 2.49 Å away) move about 0.1 Å outwards.", "The following capture's numbers are only for information, and aren't settled, since the energy of one of its two charges isn't. At a charge of +1 the defect can capture a hole from the valence-band top, which frees 0.64 eV. The energy that the atoms then give to phonons is uncertain, since before they move the captured carrier may lie partly in a band, so it isn't given, and nor is what follows from it. Any error in HSE06's gap passes into these energies.", "This method gives each carrier all of its band edge's move from r²SCAN to HSE06, or none of it, though a carrier may really take a part. Carriers that several atoms near the defect share are given none, which may leave the calculated state too low at a charge of +2 and +1. Carriers in a wide orbital are given all of it, which raises the calculated state by 0.2 eV at a charge of −1, and may be too much. So the energy at a charge of +2 turns on that, and isn't settled. That leaves the list of stable charges and the level (+2/+1) unsettled.", "These numbers aren't settled, and are only for information. The charges that came out stable are +2, +1 and 0. With the Fermi level at the valence-band top, the formation energy came out at 1.44 eV at a charge of +2. Counted from the valence-band top, the runs put the level (+2/+1) at 0.64 eV. In mid-gap the formation energy came out at 2.70 eV.", "At a charge of −1, where it isn't stable, the last carriers may be the band's own, which only so small a cell holds near the defect.", "The remaining notes are on the crystal's structure and ground state.", "At its size, the gap in r²SCAN is typically 20 to 40% too narrow, by our tests, and can be under half the real one."]}, "run_times": {"this_property": ["Our DFT code, r²SCAN single point (12 atoms, 54 k-points): 4 s on 4 vCPUs (AMD EPYC).", "Our DFT code, HSE06 single point (12 atoms, 5×5×5 k-mesh): 40 s on 16 vCPUs (Intel Xeon).", "Our DFT code, r²SCAN single point with band energies (12 atoms, 5×5×5 k-mesh, bands at 4 k-points): 4 s on 4 vCPUs (AMD EPYC).", "Our DFT code, r²SCAN DFPT Γ-point phonons, permittivity and Born charges with their ground state (12 atoms, 108 k-points, further k-points of its own for the field's response): 57 s on 16 vCPUs (AMD EPYC).", "pydefect, finite-size charge corrections, 16 runs: 1 to 4 s each on 4 vCPUs (AMD EPYC), summing to 38 s.", "Its runs, timed or not, include those on the perfect crystal, and any on an element, but not those behind its hull of competing phases."]}}